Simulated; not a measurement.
{"formula": "ReO3", "space_group": "Pm-3m", "property": "surface energy and work function", "of": {"face": "(1 0 0)", "termination": "half a plane of O, with ReO2 at 1.87 Å beneath it as cut"}, "method": {"name": "r²SCAN on a slab", "program": "dft", "known_error": "In our r²SCAN tests, work functions were 0.2 eV too low on average and up to 0.7 (37 faces of 16 crystals), and five elements' mean surface energies within 21% of measurement; compounds' are untested."}, "notes": ["The surface stress is rough: in our test on one face of a metal, it went from 0.8 to 1.9 N/m with the mesh and the thickness.", "The cut leaves half of one plane on each side, and a face that ends in a whole plane can have very different values.", "The cut breaks 7.1 Re–O (1.87 Å) bonds per nm², for the two new faces together.", "The slab is bare and stoichiometric. A learned potential (PET-OMat) chose its cut and starting positions, from which r²SCAN relaxed it. A reconstruction may have been missed, and no other thickness was tried.", "The values leave out spin–orbit coupling."], "caution": "Some of these results are doubtful; see the notes after them.", "values": {"surface_energy_J_per_m2": 0.94, "work_function_eV": 5.91, "tensile_surface_stress_averaged_over_directions_N_per_m": 2.9, "outer_atoms_move_out_from_slab_middle_A": {"O": 0.13}}, "measured": ["Measured on ReO3 (Pm-3m): work function 6.75 eV (film, polycrystalline)."], "structure": {"cell": {"a": 3.746}, "sites": [["Re", "1a", 0, 0, 0], ["O", "3d", 0.5, 0, 0]], "relaxed_in": "r²SCAN", "starting_structure": "a measured one from the Crystallography Open Database", "slab": {"atoms": 32, "thickness_A": 15.0, "surface_cell": {"a": 5.3, "b": 5.3, "gamma": 90.0}}}, "ground_state": {"method": "r²SCAN", "program": "dft", "energy_above_hull_meV_per_atom": 0, "magnetic_order": "none"}, "notes_on_the_results": {"notes": ["The final run, on a finer mesh than the relaxation's, leaves forces of up to 0.18 eV/Å, so the moves are rough."]}, "run_times": {"this_property": ["The learned potential PET-OMat, first guess at the structure, which DFT may not use (4 atoms): 6 s on 4 vCPUs (AMD EPYC).", "The learned potential PET-OMat, screening and relaxations of candidate slabs, 3 runs (at most 112 atoms): from 49 s (1 face) to 5.0 min (7 faces) on 16 vCPUs (AMD EPYC), summing to 6.7 min.", "r²SCAN relaxation in a fixed cell, 3 runs (cell with vacuum): from 8 s (32 atoms, 49 k-points, 5 steps) to 2.3 min (56 atoms, 28 k-points, 10 steps) on 16 vCPUs, summing to 3.0 min.", "r²SCAN single point, 3 runs (cell with vacuum): from 19 s (32 atoms, 121 k-points) to 83 s (56 atoms, 66 k-points) on 16 vCPUs (Intel Xeon), summing to 2.5 min.", "r²SCAN single point, 3 runs: from 37 s (8 atoms, 2,178 k-points) to 2.3 min (8 atoms, 1,980 k-points) on 4 vCPUs, summing to 4.0 min.", "Together these used 3.5 vCPU-hours.", "These runs were for 3 cuts of its faces together."]}}